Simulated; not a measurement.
{"formula": "Cs8Ga5H15", "space_group": "Fd-3", "property": "electric field gradients and quadrupole couplings", "method": {"name": "r²SCAN", "program": "dft", "known_error": "In our tests on 74 crystals, 83 quadrupole couplings of various elements lay typically 10% from the measured ones, and within 25% four times in five, though small ones can be far off."}, "notes": ["The gradients are for atoms at rest. Vzz is the tensor's principal value of largest size. A coupling is the size of eQVzz/h, for the isotope's tabulated quadrupole moment Q (Stone, IAEA, INDC(NDS)-0833, 2021). A site's number counts its element's sites in the structure's order.", "Our tests had no ²H.", "The remaining notes are on the crystal's structure and ground state.", "The gap in r²SCAN is typically 20 to 30% too narrow, by our tests."], "structure": {"origin_choice": 2, "cell": {"a": 17.268}, "sites": [["Cs", "16c", 0, 0, 0], ["Cs", "48f", 0.4496, 0.125, 0.125], ["Ga", "8a", 0.125, 0.125, 0.125], ["Ga", "32e", 0.2082, 0.2082, 0.2082], ["H", "8b", 0.625, 0.625, 0.625], ["H", "16d", 0.5, 0.5, 0.5], ["H", "96g", 0.0451, 0.0572, 0.3015]], "relaxed_in": "r²SCAN", "starting_structure": "a measured one, of the deuterated compound, from the Crystallography Open Database"}, "values": {"sites": {"Cs1": {"Vzz_1e21_V_per_m2": -10.9, "asymmetry": 0.0, "isotope": "133Cs", "quadrupole_coupling_size_MHz": 0.904, "highest_NQR_line_MHz": 0.194}, "Cs2": {"Vzz_1e21_V_per_m2": -5.96, "asymmetry": 0.75, "isotope": "133Cs", "quadrupole_coupling_size_MHz": 0.495, "highest_NQR_line_MHz": 0.1}, "Ga1": {"Vzz_1e21_V_per_m2": 0.0}, "Ga2": {"Vzz_1e21_V_per_m2": -6.7, "asymmetry": 0.0, "Vzz_axis": "along ⟨111⟩", "isotope": "69Ga", "quadrupole_coupling_size_MHz": 27.7, "highest_NQR_line_MHz": 13.8}, "H1": {"Vzz_1e21_V_per_m2": 0.0}, "H2": {"Vzz_1e21_V_per_m2": 0.017, "asymmetry": 0.0, "isotope": "2H", "quadrupole_coupling_size_MHz": 0.0012, "highest_NQR_line_MHz": 0.0009}, "H3": {"Vzz_1e21_V_per_m2": 0.85, "asymmetry": 0.05, "isotope": "2H", "quadrupole_coupling_size_MHz": 0.059, "highest_NQR_line_MHz": 0.045}}}, "ground_state": {"method": "r²SCAN", "program": "dft", "energy_above_hull_meV_per_atom": 0, "magnetic_order": "none"}, "notes_on_the_results": {"notes": ["By Löwdin's projections, Ga2's p orbital along the axis of Vzz holds 0.82 electrons, and the two across it 0.66 each on average. These counts move charge from anions to cations, so they compare only between sites with like neighbours, and to about 0.03 electron. In our tests an imbalance of under 0.2 electron followed the gradient poorly."]}, "run_times": {"this_property": ["r²SCAN single point with electric field gradients (56 atoms, 3×3×3 k-mesh): 13 s on 16 vCPUs (AMD EPYC).", "r²SCAN single point (56 atoms, 3×3×3 k-mesh): 16 s on 16 vCPUs (AMD EPYC).", "Together these used 7.7 vCPU-minutes."]}}